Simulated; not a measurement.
{"formula": "Sr8Fe2Ru2O13", "space_group": "C2/m", "property": "magnetocrystalline anisotropy and orbital moments", "method": {"name": "r²SCAN with spin–orbit coupling, in the projected form, by second variation, and then self-consistently", "program": "dft", "known_error": "Our tests hardly cover such a crystal, and so don't give its error. r²SCAN has no unique form for spins that can tilt. On 60 random magnets with small cells, in the DFT code but with older PAW data and coarser k-meshes, the spin–orbit part in its multicollinear form, which we trust less, differed from the projected form's by a median of 21%, and had the other sign for 6."}, "notes": ["In the calculated order, spins are opposed in all of the Fe–Fe pairs at 3.69 Å and in all of the Fe–Ru pairs at 3.69 Å. The real crystal's pattern can be another.", "With 4d and 5d ions we have set three insulators against measurements, whose sizes are uncertain by a factor of two or three. For SrRu₂O₆ and NaOsO₃ r²SCAN gave the measured easy axis, but a smaller size, by up to about five times, or fifteen with canting left out. For (NH₄)₂ReF₆, with rubidium standing in for its ammonium, it gave about twice the size that a powder's susceptibility suggests, and the other sign.", "The anisotropy is for 0 K, and includes the dipolar energy. We haven't tested the orbital moments against measurements.", "An element's sites are numbered as they come in the structure.", "The remaining notes are on the crystal's structure and ground state.", "r²SCAN+U can choose the wrong magnetic order, or give one to a crystal that really has none."], "caution": "Some of these results are doubtful; see the notes after them.", "values": {"anisotropy_constant_MJ_per_m3": 0.62, "anisotropy_energy_meV_per_magnetic_atom": 0.36, "easy_axis": "b", "hard_axis": "[0.32 0 1]", "direction_is_clear_of_the_known_error": null, "orbital_moments_μB": {"spins along b": {"Fe": 0.021, "Ru": 0.13, "O4": 0.002, "O5": 0.004}, "spins along [1 0 −0.82]": {"Fe": 0.019, "Ru": 0.024, "O4": 0.005, "O5": 0.005}}}, "structure": {"cell": {"a": 11.691, "b": 12.908, "c": 5.385, "beta": 114.85}, "sites": [["Sr", "8j", 0.1229, 0.347, 0.8687], ["Sr", "8j", 0.1262, 0.1456, 0.3725], ["Fe", "4i", 0.1243, 0, 0.8734], ["Ru", "4i", 0.3766, 0, 0.6308], ["O", "2a", 0, 0, 0], ["O", "2b", 0, 0.5, 0], ["O", "2c", 0, 0, 0.5], ["O", "4i", 0.2669, 0, 0.2491], ["O", "8j", 0.1235, 0.337, 0.3702], ["O", "8j", 0.1369, 0.1556, 0.8636]], "relaxed_in": "r²SCAN+U (U = 2.5 eV on Fe)", "starting_structure": "a calculated one from the Alexandria database"}, "ground_state": {"method": "r²SCAN+U", "program": "dft", "energy_above_hull_meV_per_atom": 73, "magnetic_order": "antiferromagnetic"}, "notes_on_the_results": {"notes": ["These values may be far off, even in sign, since it is an insulator whose Ru has 4 of one spin's d orbitals, and 2 of the other's, over 80% full.", "Spin–orbit coupling is added to the collinear state by second variation, and then self-consistently. In r²SCAN the spin moments within atomic spheres are Fe ±3.55, Ru ±0.95, O4 ±0.06, O6 ±0.12 μB. This calculation leaves out the U, so its moments and gap differ from the ground state's. The magnetic atoms are taken to be those of Fe and Ru. Without spin–orbit coupling, and on a rough k-mesh, the gap is about 0.8 eV. With the coupling, the narrowest in the self-consistent runs is 0.77 eV.", "The easiest direction comes out as b. Spins along [1 0 −0.82] cost 0.356 meV per magnetic atom more, and along [0.32 0 1], the hardest, 2.100. The barrier between the first two is K = 0.62 MJ/m³, to within about 0.01 from the k-points and their smearing.", "In meV per magnetic atom, the energy along [1 0 −0.82] less that along b is made of +0.329 from spin–orbit coupling in second variation, +0.001 from making it self-consistent and +0.026 from the dipolar fields between the atoms (without a sample's shape). Half the change in each element's spin–orbit energy is Sr +0.001, Fe +0.126, Ru +0.228, O −0.005. That splits what two elements cause together equally between them, and would add up to the first part if second order were exact.", "Orbital moments are means over a site's atoms, projected on orthogonalised (Löwdin) atomic orbitals, in second variation, and positive where parallel to the atom's spin.", "The dipolar part is summed over the spin density of the run without spin–orbit coupling. It leaves out each atom's field on itself, taking an atom to be all the points that lie nearest to it. With touching spheres as the atoms, it would be +0.020 meV per magnetic atom, in place of +0.026.", "In its projected form, r²SCAN sees the spin density only along the direction that is being tested, so a tilt of the spins away from that direction has no exchange field.", "The finest k-mesh has 360 points, with a smearing of 0.05 eV. The directions are compared by their free energies at that smearing. The PAW data and the cutoff, of 594 eV, are the defaults of the DFT code.", "The remaining notes are on the crystal's structure and ground state.", "Against the structure on which the magnetic orders were first compared, the lowest one's relaxation strains the crystal by up to 2.1% and shifts atoms by up to 0.06 Å.", "The crystal has moments on Ru, which has no U, and in our tests on such compounds the gap in r²SCAN+U was typically a third of HSE06's.", "The ground state leaves out spin–orbit coupling, which is strong on Ru, and can change or remove the moments, and with them the order and any gap."]}, "run_times": {"this_property": ["r²SCAN single point (25 atoms, 45 k-points, spin-polarised): 21 s on 16 vCPUs (Intel Xeon).", "NumPy and SciPy, dipolar sum over the spin density: 10 s on 16 vCPUs (Intel Xeon).", "r²SCAN single point with force-theorem magnetic anisotropy, continued from the converged state (25 atoms, 45 k-points, 360-point k-mesh for the non-self-consistent bands, spin-polarised): 3.7 min on 16 vCPUs (Intel Xeon).", "r²SCAN+SOC single point, 4 runs (25 atoms, 360 k-points, non-collinear): 5.0 to 6.7 min each on 16 vCPUs (Intel Xeon), summing to 23 min.", "Together these used 7.3 vCPU-hours."]}}